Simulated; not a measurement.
{"formula": "Ba4TiP4", "space_group": "P-43n", "property": "surface energy and band edges", "of": {"face": "(1 1 0)", "terminations": ["P, with Ba at 0.11 Å, Ba at 1.45 Å, BaP at 1.80 Å, TiP at 1.92 Å, Ba at 2.11 Å, P (out of BaP) at 2.28 Å and BaP at 3.83 Å beneath it as cut", "Ba (out of BaP), with P at 0.66 Å, Ba2TiP2 at 2.66 Å, P at 3.09 Å, Ba at 3.20 Å, Ba at 4.54 Å, P at 4.66 Å, BaP at 4.89 Å, TiP at 5.01 Å, Ba at 5.20 Å, BaP at 5.34 Å and BaP at 6.92 Å beneath it as cut"]}, "method": {"name": "r²SCAN+rVV10 on a slab", "program": "dft"}, "notes": ["The cut isn't flat, but goes round some atoms.", "The cut breaks 14.7 Ba–P (3.25 to 3.48 Å) bonds per nm², for the two new faces together.", "The slab's two sides differ, so its energy and stress are their means, and any pair of numbers is in the order of the terminations.", "The slab is bare and stoichiometric. A learned potential (PET-OMat) chose its cut and starting positions, from which r²SCAN+rVV10 relaxed it, with its middle held.", "The remaining notes are on the crystal's structure and ground state.", "The gap in r²SCAN+rVV10 is typically 20 to 30% too narrow, by our tests."], "caution": "Some of these results are doubtful; see the notes after them.", "values": {"mean_surface_energy_J_per_m2": null, "ionisation_energy_eV": null, "electron_affinity_eV": null}, "structure": {"cell": {"a": 13.169}, "sites": [["Ba", "8e", 0.1493, 0.1493, 0.1493], ["Ba", "24i", 0.0911, 0.3508, 0.8634], ["Ti", "2a", 0, 0, 0], ["Ti", "6c", 0.25, 0.5, 0], ["P", "8e", 0.3952, 0.3952, 0.3952], ["P", "24i", 0.1039, 0.3501, 0.6109]], "relaxed_in": "r²SCAN+rVV10", "starting_structure": "a measured one from the Crystallography Open Database", "slab": {"atoms": 216, "thickness_A": 27.9, "surface_cell": {"a": 13.17, "b": 18.62, "gamma": 90.0}}}, "ground_state": {"method": "r²SCAN+rVV10", "program": "dft", "energy_above_hull_meV_per_atom": 0, "magnetic_order": "none"}, "notes_on_the_results": {"notes": ["More than 3.5 Å below the face, neighbouring atoms move 0.5 Å against each other as the slab relaxes, so it may no longer be a piece of this crystal. So its figures are unreliable, and none is given as a value."], "on_the_method": {"known_error": "None applies, since it gives no value."}}, "run_times": {"this_property": ["The learned potential PET-OMat, first guess at the structure, which DFT may not use (72 atoms): 10 s on 4 vCPUs (AMD EPYC).", "The learned potential PET-OMat, screening and relaxations of candidate slabs, 6 runs: from 11 s (at most 128 atoms) to 4.9 min (at most 200 atoms, 4 faces) on 16 vCPUs, summing to 12 min.", "r²SCAN+rVV10 single point, 25 runs: from 18 s (72 atoms, 2×2×2 k-mesh) to 8.0 min (144 atoms, 25 k-points, cell with vacuum) on 16 vCPUs (AMD EPYC), summing to 75 min.", "r²SCAN+rVV10 single point, 3 runs (216 atoms, cell with vacuum): from 4.1 min (6 k-points) to 18 min (10 k-points) on 32 vCPUs, summing to 36 min.", "r²SCAN+rVV10 relaxation in a fixed cell, 5 runs (cell with vacuum): from 66 s (72 atoms, 4 k-points, 5 steps) to 4.5 min (144 atoms, 2 k-points, 6 steps) on 16 vCPUs (AMD EPYC), summing to 15 min.", "r²SCAN+rVV10 relaxation in a fixed cell, 3 runs (216 atoms, cell with vacuum): from 3.2 min (2 k-points, 5 steps) to 6.6 min (4 k-points, 7 steps) on 32 vCPUs (AMD EPYC), summing to 16 min.", "r²SCAN+rVV10 single point with band energies, 3 runs: from 16 s (72 atoms, 4 k-points, bands at 1 k-point) to 10 min (144 atoms, 9 k-points, bands at 14 k-points, cell with vacuum) on 16 vCPUs (AMD EPYC), summing to 11 min.", "r²SCAN+rVV10 single point with band energies, 3 runs (216 atoms, cell with vacuum): from 9.7 min (6 k-points, bands at 9 k-points) to 12 min (3 k-points, bands at 10 k-points) on 32 vCPUs (AMD EPYC), summing to 32 min.", "HSE06 single point (72 atoms, 4 k-points): 66 s on 32 vCPUs (AMD EPYC).", "HSE06 single point, 2 runs (cell with vacuum): 5.8 min (72 atoms, 4 k-points) and 9.1 min (144 atoms, 2 k-points) on 16 vCPUs (AMD EPYC).", "HSE06 single point, out of memory (144 atoms, 2 k-points, cell with vacuum): 13 s on 16 vCPUs (AMD EPYC).", "Together these used 80 vCPU-hours.", "These runs were for 6 cuts of its faces together."]}}